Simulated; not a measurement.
{"title": "the first reaction of Cl• near the Ge–Si back bond of (*Si)₂(*SiCl)GeCl, on Si₀.₅Ge₀.₅(100)-(2×1), with one Cl on each dimer atom, at site 2", "sort": "an etchant's first reaction at a bond", "process": "chemical etching, by neutral molecules or atoms in a vacuum, with no ions, light or solvent", "equation": "the surface + Cl(g) → Cl (on its neighbour Si47), with none of the surface's bonds parted", "notation": "A star marks an atom that is bound to the rest of the solid, a dot a dangling bond, and (g) one molecule or atom in the gas.", "surface": "Si₀.₅Ge₀.₅(100)-(2×1), with one Cl on each dimer atom.", "molecules": ["Cl, chlorine atom"], "method": {"slab": "The slab was cut from the bulk crystal, with 7 atomic layers and an H-capped back. The lowest 2 layers and their H are held. For this record DFT relaxed all but the 32 held atoms of the slab's 80 (Ge₂₈Si₂₈H₁₆Cl₈), in a periodic cell of 11.07 by 11.07 Å at 90° (1.22 nm²) that is 27.5 Å high.", "dft": "Plane-wave PAW DFT, with a cutoff of 510 eV (around which the plane waves fade out), a 2×2 mesh of k-points shifted from Γ by 0.5 and 0.5 of a step, Gaussian smearing of 0.01 eV and a dipole correction. Each gas is one molecule in a box, at the same cutoff. Structures were converged on r²SCAN+rVV10's own forces, to 0.03 eV/Å unless a doubt says otherwise, by our optimiser, in which a learned potential only chooses the next point. Each energy is then a single point with a search for lower electronic states, magnetic ones included. The values in HSE06-D3(BJ), rev-vdW-DF2 and RPBE are such single points on r²SCAN+rVV10's structures, and not those methods' own minima or saddles. RPBE has no dispersion term, so can put a state that dispersion binds, as it does a large adsorbed molecule, far too high.", "search": "Paths were searched with the potential PET-MAD (PET-MAD-S 1.6, learned from r²SCAN without spin), with D3(BJ) added. From 3 choices of reacting atoms it relaxed 96 poses with the bonds half made, tried to climb from 6 of them to saddles, and drove the bonds from 10 other starts, and found 10 paths, repeats included. The choices were of these sorts: at the reacting atom; at its neighbour. 4 of the lowest paths were then tried in DFT. The record gives one that runs downhill from the gas if there is one, and otherwise the lowest, preferring those without side reactions. Each saddle has a negative curvature in DFT, and was followed down on both sides. A lower path, or another reaction altogether, may exist. Any barrier between the gas and the path's start wasn't searched for in DFT. Beside those counts, a second search from 23 new starts, with another learned potential, offered DFT two further paths. The path that is given came from it. Paths that begin after some other reaction were refused.", "clusters": "A value “on a cluster” is the slab's in HSE06-D3(BJ), plus the named method's less HSE06-D3(BJ)'s on H20ClGe6Si3, which is cut from each structure around the reacting atoms, with H on its 20 cut bonds. A gas is its own cluster. Those runs are the DFT code's, all-electron and scalar-relativistic, with the functionals in x2c-TZVPPall with added diffuse functions, and with no counterpoise correction. Whatever the cluster leaves out, such as most of a molecule's binding by dispersion, stays the hybrid's.", "zero_point_terms": "They are harmonic, from the vibrations of 7 atoms at and around the reacting bonds, with all the others held.", "warnings": "The optimiser's points go through the program's interface for dynamics, which can warn of a trajectory's energy whenever the search jumps to an unrelated structure. A real change of electronic state at a given structure shows against its single point, and is then listed as a doubt."}, "known_errors": ["For five abstractions of H from silanes and germane by H or Br atoms in the gas, whose measured activation energies are 0.03 to 0.22 eV, r²SCAN+rVV10 and HSE06-D3(BJ) gave no barrier, and CCSD(T) on r²SCAN+rVV10's paths was 67% too low, so all missed our mark. The highest step of one atom's removal didn't predict the measured activation energies of eight whole etches of Si and SiO₂, and missed our mark. Three of those, all by halogens or their atoms, had a stage for which no path to a stable product was found, and the other five were off by 0.8 eV on average (about 80%).", "In a random 44 steps with a whole barrier, a harder search from another seed moved that by a mean 0.04 eV (3%), and lowered no highest saddle by over 0.05 eV, but in two it found only a barrier 0.3 or 0.5 eV (5 or 48%) higher. Of eight with a partial or stray path, it lowered one by 1.05 eV (75% of those barriers' mean). Of 11 with no barrier, it gave a saddle in one. ", "Energies are electronic ones, extrapolated to no smearing, with no zero-point, thermal or entropy terms and no spin–orbit coupling. They hold for this slab and coverage, and the slab's size wasn't varied for this case.", "Only this bond was searched, so the etchant may react more easily at another. "], "doubts": ["Semilocal DFT spreads an unpaired electron too widely, which usually lowers a radical's barriers, and can remove them.", "Spin–orbit coupling is left out. It lowers a free halogen atom more than a bound one, so energies from the gas are too low, slightly for Cl and most for I.", "The alloy is one random arrangement, with each layer half Ge and every dimer Si–Ge, whereas Ge gathers at a real face.", "Some of these results are doubtful; see the notes after them."], "reacting_bonds": {"mechanism_searched": "A search for the cleavage of just this bond found no path from the whole etchant and surface. So this one asked only for the radical's binding to either of its atoms, and the equation tells what followed.", "how_the_search_began": "at its neighbour", "bonds_to_form": ["Si47–Cl81"]}, "outcome": "One saddle was found on the path. The etchant first binds elsewhere (Ge44–Cl81), so the path starts from there.", "values": [{"quantity": "barrier, from where the etchant first binds", "definition": "The energy of the saddle less that of the path's start.", "eV": {"r²SCAN+rVV10": 0.0, "HSE06-D3(BJ)": 0.0, "rev-vdW-DF2": -0.01, "RPBE": -0.01, "ωB97M-V on a cluster": null}, "agreement": "The slab's 3 methods with dispersion span 0.01 eV.", "zero_point_term_to_add_eV": {"r²SCAN+rVV10": -0.01}}, {"quantity": "saddle's energy from the gas", "definition": "The energy of the saddle less that of the reactants apart. It's negative where the saddle lies below the gas's level.", "eV": {"r²SCAN+rVV10": -1.55, "HSE06-D3(BJ)": -1.31, "rev-vdW-DF2": -1.75, "RPBE": -1.0, "ωB97M-V on a cluster": null}, "agreement": "The slab's 3 methods with dispersion agree on the sign, and span 0.44 eV, or 28% of r²SCAN+rVV10's value. RPBE, without dispersion, has the same sign as r²SCAN+rVV10.", "zero_point_term_to_add_eV": {"r²SCAN+rVV10": 0.01}}, {"quantity": "reverse barrier, for a part of the step", "definition": "The energy of the saddle less that of the path's end.", "eV": {"r²SCAN+rVV10": 0.26, "HSE06-D3(BJ)": 0.28, "rev-vdW-DF2": 0.22, "RPBE": 0.21, "ωB97M-V on a cluster": null}, "agreement": "The slab's 3 methods with dispersion span 0.06 eV, or 23% of r²SCAN+rVV10's value.", "zero_point_term_to_add_eV": {"r²SCAN+rVV10": -0.01}}, {"quantity": "adsorption energy", "definition": "The energy of the adsorbed complex less that of the reactants apart. It's negative where the gas binds, before it reacts. Only places near the reacting sites were searched.", "eV": {"r²SCAN+rVV10": -0.31, "HSE06-D3(BJ)": -0.23, "rev-vdW-DF2": -0.44, "RPBE": -0.15, "ωB97M-V on a cluster": -0.21}, "agreement": "The slab's 3 methods with dispersion agree on the sign, and span 0.21 eV, or 68% of r²SCAN+rVV10's value. RPBE, without dispersion, has the same sign as r²SCAN+rVV10.", "zero_point_term_to_add_eV": {"r²SCAN+rVV10": 0.01}}, {"quantity": "reaction energy", "definition": "The energy of the path's end less that of the reactants apart. It's negative where the step releases energy. The product is the minimum in which this path ends, and may not be the lowest.", "eV": {"r²SCAN+rVV10": -1.81, "HSE06-D3(BJ)": -1.59, "rev-vdW-DF2": -1.97, "RPBE": -1.22, "ωB97M-V on a cluster": null}, "agreement": "The slab's 3 methods with dispersion agree on the sign, and span 0.38 eV, or 21% of r²SCAN+rVV10's value. RPBE, without dispersion, has the same sign as r²SCAN+rVV10.", "zero_point_term_to_add_eV": {"r²SCAN+rVV10": 0.02}}], "notes": ["No rate is given, since the barrier or the vibrations that were calculated don't support one.", "ωB97M-V on a cluster gave no energy for the path's start, the saddle and the path's end. A closed shell or a doublet on the cluster can't stand for the slab's spin."], "states": {"about": "All of these are r²SCAN+rVV10's, unless a key names another method. An atom's number is its place in the cell, and a bonded neighbour is any atom within about 1.3 times the sum of the covalent radii, which at a saddle can be a mere contact. Energies count from the surface before the step, with any arriving gas far away. An imaginary wavenumber is from DFT's curvature along a direction that the optimiser's model gave, so its size is a lower limit. Bader's charges are left out where their basins were doubtful, and on a slab with covalent bonds between like atoms, where their signs can mislead. Löwdin's are on another scale, and are too positive by the electrons that their orbitals miss, as their mean shows. Atoms' moments are Hirshfeld's. A slab's gap and edges are those of the whole thin slab at its k-points, surface states and underside included, so they aren't the material's own. Those points omit Γ, so they can overstate even the slab's gap, and serve only to compare states. The dipole is the whole cell's, and is positive where its positive end is on top.", "in_order": [{"state": "the surface before the step", "is": "a minimum", "bonded_neighbours_Å": {"Si47": "Si55 2.35, Ge38 2.38, Ge39 2.40, Ge50 2.40"}, "loewdin_charges_e": {"Si47": 0.07, "mean of all atoms": 0.04}, "gap_eV": {"r²SCAN+rVV10": 1.48, "HSE06-D3(BJ)": 1.89}, "band_edges_from_the_vacuum_eV": {"r²SCAN+rVV10": {"highest_filled": -6.31, "lowest_empty": -4.83}, "HSE06-D3(BJ)": {"highest_filled": -6.61, "lowest_empty": -4.71}}, "dipole_e_Å": -0.9}, {"state": "the arriving gas", "is": "an atom of Cl", "bonded_neighbours_Å": {"Cl81": "none"}, "loewdin_charges_e": {"Cl81": 0.01, "mean of all atoms": 0.01}, "moments_muB": {"molecule": 1.0, "Cl81": 1.0}}, {"state": "the adsorbed complex", "is": "a minimum off the path, the lowest that was found with the gas whole, which may lie at another site", "energy_eV": -0.31, "lengths_Å": {"Cl81–Cl78": 2.78, "Cl81–Cl75": 3.5}, "bonded_neighbours_Å": {"Cl75": "Si51 2.04", "Cl78": "Ge54 2.19", "Cl81": "none"}, "loewdin_charges_e": {"Cl75": -0.14, "Cl78": -0.13, "Cl81": -0.17, "mean of all atoms": 0.04}, "moments_muB": {"cell": 1.0, "Cl81": 0.76, "Cl78": 0.12}, "gap_eV": {"r²SCAN+rVV10": 0.23, "HSE06-D3(BJ)": 0.74}, "dipole_e_Å": -1.19}, {"state": "the path's start", "is": "a minimum", "energy_eV": -1.55, "lengths_Å": {"Si47–Cl81": 2.8}, "bonded_neighbours_Å": {"Si47": "Si55 2.36, Ge50 2.41, Ge39 2.44, Ge38 2.45", "Cl81": "Ge44 2.35"}, "loewdin_charges_e": {"Si47": 0.15, "Cl81": -0.25, "mean of all atoms": 0.04}, "gap_eV": {"r²SCAN+rVV10": 0.0, "HSE06-D3(BJ)": 0.0}, "dipole_e_Å": -1.02, "other_bonds_since_the_reactants": "Ge44–Cl81 formed"}, {"state": "the saddle", "is": "a saddle", "energy_eV": -1.55, "lengths_Å": {"Si47–Cl81": 2.76}, "imaginary_wavenumber_per_cm": 17, "bonded_neighbours_Å": {"Si47": "Si55 2.36, Ge50 2.41, Ge39 2.44, Ge38 2.46", "Cl81": "Ge44 2.37"}, "loewdin_charges_e": {"Si47": 0.15, "Cl81": -0.25, "mean of all atoms": 0.04}, "gap_eV": {"r²SCAN+rVV10": 0.0, "HSE06-D3(BJ)": 0.0}, "dipole_e_Å": -1.02, "other_bonds_since_the_reactants": "Ge44–Cl81 formed"}, {"state": "the path's end", "is": "a minimum", "energy_eV": -1.81, "lengths_Å": {"Si47–Cl81": 2.14}, "bonded_neighbours_Å": {"Si47": "Cl81 2.14, Si55 2.37, Ge50 2.42, Ge39 2.48, Ge38 2.86", "Cl81": "Si47 2.14"}, "loewdin_charges_e": {"Si47": 0.3, "Cl81": -0.21, "mean of all atoms": 0.04}, "gap_eV": {"r²SCAN+rVV10": 0.0, "HSE06-D3(BJ)": 0.0}, "dipole_e_Å": -1.02}]}, "structures": {"about": "Positions in Å of the reacting groups and the atoms that hold them, with the vacuum along +z. The minima and saddles are r²SCAN+rVV10's. The slab is periodic in its plane, so two bonded atoms may be printed a cell apart.", "the path's start": "Ge38 10.99 8.38 12.40; Ge39 8.33 11.07 12.60; Ge44 6.98 12.34 14.32; Si47 9.72 9.68 14.04; Ge50 8.83 7.73 15.14; Si55 11.61 10.59 15.13; Cl81 8.25 11.17 15.91", "the saddle": "Ge38 10.99 8.38 12.40; Ge39 8.33 11.06 12.60; Ge44 6.98 12.34 14.30; Si47 9.71 9.69 14.06; Ge50 8.83 7.73 15.14; Si55 11.61 10.59 15.13; Cl81 8.27 11.16 15.89", "the path's end": "Ge38 10.97 8.40 12.45; Ge39 8.37 11.03 12.64; Ge44 6.83 12.49 13.95; Si47 9.56 9.85 14.46; Ge50 8.85 7.65 15.19; Si55 11.70 10.58 15.18; Cl81 8.50 10.91 16.00"}, "notes_on_the_results": {"doubts": ["In the path's start, the saddle and the path's end the total moment doesn't fit the number of electrons, since levels are partly filled over the k-points. That is no true spin state of one reacting site."]}, "run_times": ["search for the step's paths with the learned potential PET-MAD and D3(BJ), 2 runs (81 atoms): 1,269 to 2,481 s each on 16 vCPUs (AMD EPYC).", "starts for a second search with the learned potential PET-MAD and D3(BJ), 2 runs (81 atoms): 81 to 119 s each on 8 vCPUs (AMD EPYC, Intel Xeon).", "searches for saddles and their ends with a learned potential, and not DFT, 2 runs (81 atoms): 62 to 113 s each on one shared H100.", "single points on a second search's paths with the learned potential PET-MAD and D3(BJ), 2 runs (81 atoms): 34 to 43 s each on 4 vCPUs (AMD EPYC).", "r²SCAN+rVV10 relaxation, with the learned potential PET-MAD choosing the steps, 6 runs (80 to 81 atoms): 54 to 2,324 s each on 16 vCPUs (AMD EPYC, Intel Xeon).", "r²SCAN+rVV10 single point, with a search for lower electronic states, 9 runs (80 to 81 atoms): 100 to 331 s each on 16 vCPUs (AMD EPYC, Intel Xeon).", "r²SCAN+rVV10 relaxation of a molecule in the DFT code, with the learned potential PET-MAD choosing the steps (1 atoms): 75 s on 8 vCPUs (AMD EPYC).", "r²SCAN+rVV10 single point of a molecule in the DFT code, with a search for lower electronic states (1 atoms): 127 s on 8 vCPUs (AMD EPYC).", "r²SCAN+rVV10 search for saddles and their ends in the DFT code, with the learned potential PET-MAD choosing the steps, 2 runs (81 atoms): 2,397 to 23,006 s each on 16 vCPUs (AMD EPYC, Intel Xeon).", "search for the lowest product with the learned potential PET-MAD and D3(BJ) (81 atoms): 245 s on 16 vCPUs (AMD EPYC).", "rev-vdW-DF2 single point of a molecule in the DFT code, with a search for lower electronic states (1 atoms): 102 s on 8 vCPUs (AMD EPYC).", "RPBE single point of a molecule in the DFT code, with a search for lower electronic states (1 atoms): 35 s on 8 vCPUs (AMD EPYC).", "HSE06-D3(BJ) single point of a molecule in the DFT code, with a search for lower electronic states (1 atoms): 33 s on 8 vCPUs (AMD EPYC).", "rev-vdW-DF2 single point, with a search for lower electronic states, 4 runs (80 to 81 atoms): 73 to 267 s each on 16 vCPUs (AMD EPYC, Intel Xeon).", "RPBE single point, with a search for lower electronic states, 4 runs (80 to 81 atoms): 45 to 182 s each on 16 vCPUs (AMD EPYC, AMD EPYC 9755).", "HSE06-D3(BJ) single point, with a search for lower electronic states (80 atoms): 18 s on one H200.", "HSE06-D3(BJ) single point, with a search for lower electronic states, 3 runs (81 atoms): 24 to 25 s each on one H100.", "r²SCAN+rVV10 force constants by finite differences in the DFT code, 8 runs (80 to 81 atoms): 578 to 2,604 s each on 16 vCPUs (AMD EPYC 9755, Intel Xeon 6975P-C).", "r²SCAN+rVV10 force constants by finite differences in the DFT code (1 atoms): 80 s on 8 vCPUs (AMD EPYC).", "rev-vdW-DF2 single points on 3 structures in the DFT code, with a search for lower electronic states (81 atoms): 819 s on 16 vCPUs (Intel Xeon).", "RPBE single points on 3 structures in the DFT code, with a search for lower electronic states (81 atoms): 451 s on 16 vCPUs (AMD EPYC).", "HSE06-D3(BJ) single points on 3 structures in the DFT code, with a search for lower electronic states (81 atoms): 2,964 s on 16 vCPUs (AMD EPYC).", "single points of a molecule or a capped cluster in HSE06-D3(BJ), ωB97M-V, r²SCAN+rVV10, in a triple-zeta basis, in the DFT code, 3 runs (1 to 30 atoms): 4 to 664 s each on 8 vCPUs (AMD EPYC).", "search for open lines to the bond with the learned potential PET-MAD and D3(BJ) (81 atoms): 663 s on 16 vCPUs (Intel Xeon).", "search for an intact product with the learned potential PET-MAD and D3(BJ) (81 atoms): 214 s on 16 vCPUs (Intel Xeon)."]}